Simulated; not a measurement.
{"formula": "La3Ga5TaO14", "space_group": "P321", "property": "surface energy and work function", "of": {"face": "(1 0 -1 1)", "terminations": ["Ga, with 2 O at 0.19 Å beneath it as cut", "2 O, with La at 0.12 Å beneath it as cut"]}, "method": {"name": "r²SCAN on a slab", "program": "dft", "known_error": "In our r²SCAN tests, work functions were 0.2 eV too low on average and up to 0.7 (37 faces of 16 crystals), and five elements' mean surface energies within 21% of measurement; compounds' are untested."}, "notes": ["The surface stress is rough: in our test on one face of a metal, it went from 0.8 to 1.9 N/m with the mesh and the thickness.", "The slab's two sides differ, so its energy and stress are their means, and any pair of numbers is in the order of the terminations.", "The slab is bare and stoichiometric. A learned potential (PET-OMat) chose its cut and starting positions, from which r²SCAN relaxed it, with its middle held. A reconstruction may have been missed, and no other thickness was tried.", "The values leave out spin–orbit coupling."], "values": {"mean_surface_energy_J_per_m2": 0.78, "work_function_eV": [3.52, 2.95], "mean_tensile_surface_stress_averaged_over_directions_N_per_m": 0.9, "outer_atoms_move_out_from_slab_middle_A": [{"Ga": -0.06}, {"O": -0.06}]}, "structure": {"cell": {"a": 8.243, "c": 5.227}, "sites": [["La", "3e", 0.4267, 0, 0], ["Ga", "2d", "1/3", "2/3", 0.4699], ["Ga", "3f", 0.7581, 0, 0.5], ["Ta", "1a", 0, 0, 0], ["O", "2d", "1/3", "2/3", 0.8168], ["O", "6g", 0.0773, 0.2198, 0.7622], ["O", "6g", 0.1453, 0.6875, 0.3058]], "relaxed_in": "r²SCAN", "starting_structure": "a calculated one from the Materials Project", "slab": {"atoms": 69, "thickness_A": 12.7, "surface_cell": {"a": 8.24, "b": 9.76, "gamma": 65.0}}}, "ground_state": {"method": "r²SCAN", "program": "dft", "energy_above_hull_meV_per_atom": 71, "magnetic_order": "none"}, "notes_on_the_results": {"notes": ["Relaxing forms new Ga–O bonds of 1.88 Å in place of severed ones.", "The cut breaks 8.2 Ga–O (1.85 to 1.87 Å) and 8.2 La–O (2.46 to 2.93 Å) bonds per nm², besides 4.1 Ga–O (2.70 Å) contacts, for the two new faces together.", "Another cut of this face gives 0.76 J/m², as the mean of its two sides.", "The remaining notes are on the crystal's structure and ground state.", "The ground state's Fermi level lies about 0.8 eV above a gap of about 4.3 eV, with 1 electron between them for every 23 atoms.", "Spin–orbit coupling takes the ground state's density of states at the Fermi level from 0.15 to 0.10 per eV per atom."]}, "run_times": {"this_property": ["The learned potential PET-OMat, first guess at the structure, which DFT may not use (23 atoms): 11 s on 4 vCPUs (AMD EPYC).", "The learned potential PET-OMat, screening and relaxations of candidate slabs, 4 runs: from 2.2 min (at most 112 atoms, 1 face) to 11 min (at most 112 atoms, 9 faces) on 16 vCPUs (AMD EPYC), summing to 29 min.", "r²SCAN relaxation in a fixed cell, 6 runs (cell with vacuum): from 2.4 min (46 atoms, 35 k-points, 11 steps) to 11 min (92 atoms, 16 k-points, 10 steps) on 16 vCPUs, summing to 27 min.", "r²SCAN single point, 9 runs: from 65 s (46 atoms, 77 k-points, cell with vacuum) to 7.3 min (92 atoms, 36 k-points, cell with vacuum) on 16 vCPUs, summing to 32 min.", "r²SCAN single point with band energies, 2 runs (cell with vacuum): 99 s (46 atoms, 77 k-points, bands at 29 k-points) and 4.8 min (92 atoms, 36 k-points, bands at 14 k-points) on 16 vCPUs.", "Together these used 25 vCPU-hours.", "These runs were for 6 cuts of its faces together."]}}